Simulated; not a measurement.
{"formula": "SrCaZnP2", "space_group": "Cmc2_1", "property": "point defect", "of": {"defect": "Li on Sr's site"}, "method": {"name": "r²SCAN supercell at one k-point, searched from several starting structures in PBEsol, corrected for its size, and set against HSE06's band edges", "program": "VASP 6.6.1, with our DFT code for the band edges and the permittivity, and pydefect 0.10.1 for the correction", "known_error": "Twenty-four acceptors' levels were 0.26 eV from measured ones on average, and mostly too deep; formation energies were 0.5 eV off for Schottky and Frenkel pairs, nearly all in halides, and a like calculation of neutral oxygen vacancies was 0.8 eV off."}, "notes": ["Charges from +1 to −1 were calculated, in a supercell of 50 atoms whose images lie 11.0 Å apart. There, at one mean-value k-point, away from Γ, VASP relaxed eight defect structures with PBEsol, and then, with r²SCAN, the best at each charge that the defect held. A relaxation stops, often at its first step in the second functional, once it is predicted to gain under 4 meV more in the first or 8 meV in the second, and that gain is counted. One that runs out of steps may have up to 50 meV left. The size correction (after Kumagai and Oba) uses a static permittivity of 15.1 to 17.3 by axis.", "Only the nearest neighbours are listed, so longer bonds may be left out."], "values": {"host_band_gap_eV": 1.0, "stable_charges": [0, -1], "transition_levels": [{"charges": "0/-1", "above_valence_band_eV": 0.02, "below_conduction_band_eV": 0.98, "kind": "shallow acceptor"}], "formation_energy_with_fermi_level_at_valence_band_top_eV": {"0": 1.47, "-1": 1.49}, "formation_energy_with_fermi_level_in_mid_gap_eV": 0.99, "growth_for_these_energies": {"favours_the_defect": "most", "chemical_potentials_from_elements_at_0_K_eV": {"Li": -0.99, "Sr": -1.96}, "in_equilibrium_with": ["the phases into which the crystal would decompose, in its place", "solid Ca₂ZnP₂ (structure by analogy)", "solid Sr₂ZnP₂ from Alexandria", "solid SrP from the Materials Project", "solid LiCaP from the Materials Project", "solid SrZn₂P₂ from the Materials Project"]}}, "structure": {"cell": {"a": 4.075, "b": 16.369, "c": 7.348}, "sites": [["Sr", "4a", 0, 0.0315, 0], ["Ca", "4a", 0, 0.2065, 0.33], ["Zn", "4a", 0, 0.3789, 0.1061], ["P", "4a", 0, 0.171, 0.7285], ["P", "4a", 0, 0.4235, 0.7988]], "relaxed_in": "r²SCAN", "starting_structure": "a calculated one, made by putting other elements into a structure from the Materials Project or the Crystallography Open Database and relaxing it with the learned potential PET-OMat"}, "ground_state": {"method": "r²SCAN", "program": "our DFT code", "energy_above_hull_meV_per_atom": 62, "magnetic_order": "none"}, "notes_on_the_results": {"notes": ["Aligned by the mean electrostatic potential, HSE06's valence-band top lies 0.29 eV below r²SCAN's, and its conduction-band bottom 0.11 eV above r²SCAN's, whose gap is 0.60 eV with the supercell's settings. Unless it is said below, a deep level stays put while those edges move, so its depth changes by that edge's shift.", "The level (0/−1) is shallow: no deeper state of its hole was found by a search that began in PBEsol, and a hydrogen-like model with a calculated band mass of 0.39 free-electron masses binds it by roughly 0.021 eV.", "At a charge of −1, it has 5 P at 2.77 to 3.35 Å and 2 Zn at 3.16 to 3.20 Å, where Sr had 5 P at 3.03 to 3.08 Å and 2 Zn at 3.32 Å, and lies 0.4 Å off the site.", "These energies put the crystal 29 meV per atom above its competing phases of other formulas, which is within the functional's error, so it is taken as level with them, which narrows the chemical potentials' range or fixes them.", "The remaining notes are on the crystal's structure and ground state.", "The crystal lies 62 meV per atom above another structure of this formula, one from OQMD in space group Cmc2_1 too but with its atoms arranged differently.", "At its size, the gap in r²SCAN is typically 20 to 40% too narrow, by our tests, and can be under half the real one."]}, "run_times": {"this_property": ["Our DFT code, r²SCAN single point (10 atoms, 48 k-points): 10 s on 4 vCPUs (AMD EPYC).", "Our DFT code, HSE06 single point with band energies (10 atoms, 80 k-points, bands at 2 k-points): 1.7 min on 16 vCPUs (AMD EPYC).", "Our DFT code, r²SCAN single point with band energies (10 atoms, 80 k-points, bands at 4 k-points): 14 s on 4 vCPUs (AMD EPYC).", "Our DFT code, r²SCAN DFPT Γ-point phonons, permittivity and Born charges with their ground state (10 atoms, 120 k-points, 630-point k-mesh for the density and further k-points of its own for the field's response): 1.8 min on 16 vCPUs (AMD EPYC).", "pydefect, finite-size charge corrections, 7 runs: 2 to 3 s each on 4 vCPUs (AMD EPYC), summing to 17 s.", "Its runs, timed or not, include those on the perfect crystal, and any on an element, but not those behind its hull of competing phases."]}}